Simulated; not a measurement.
{"formula": "CeHPo", "space_group": "P-6m2", "property": "electric field gradients and quadrupole couplings", "method": {"name": "r²SCAN", "program": "dft", "known_error": "In our tests on 74 crystals, none a known magnet or with a U, 83 quadrupole couplings lay typically 10% from the measured ones, but small ones can be far off, and in four salts with nearly degenerate d orbitals Fe's Mössbauer splittings were mostly 1.6 to 3 times too large."}, "notes": ["The gradients are for atoms at rest. Vzz is the tensor's principal value of largest size. A coupling is the size of eQVzz/h, for the isotope's tabulated quadrupole moment Q (Stone, IAEA, INDC(NDS)-0833, 2021).", "Spin–orbit coupling is left out, which can move the gradients at and beside Ce and Po. In our tests it moved some heavy elements' by next to nothing, and Bi's in Bi₂Se₃ by over half.", "We haven't compared a gradient at Po with measurement, so the known error doesn't cover it.", "The gradients are those of the magnetic state, whose order, uneven filling of the orbitals or slight distortion can give a site a gradient or an asymmetry that the structure's symmetry forbids. Where it makes a site's atoms differ, the largest is given. An NQR line leaves out the hyperfine field of that order, which would split it.", "Our tests had no ²H.", "The remaining notes are on the crystal's structure and ground state.", "Nearly all the compounds of Po from which the hull is built are copies of like elements' compounds, so a missing competing phase is likelier than usual.", "r²SCAN leaves the 4f electron of trivalent Ce at the Fermi level, which can make an insulator a metal. A partly filled 4f shell has several states in r²SCAN, and a calculation can end in one that is up to 0.1 eV per atom above the lowest.", "Beside the open 4f shell of trivalent Ce, Eu or Yb, the gap in r²SCAN usually opens at the 4f levels, and was 4 to 8 times too narrow in our tests on five oxides.", "r²SCAN can choose the wrong magnetic order, or give one to a crystal that really has none."], "caution": "The crystal's structure or ground state is in some doubt; see the notes after the results.", "structure": {"cell": {"a": 4.235, "c": 4.529}, "sites": [["Ce", "1a", 0, 0, 0], ["H", "1c", "1/3", "2/3", 0], ["Po", "1f", "2/3", "1/3", 0.5]], "relaxed_in": "r²SCAN", "starting_structure": "a guess, made by putting other elements into another crystal's structure, with its cell estimated from like compounds, by learned potentials and a fit to DFT's volumes"}, "values": {"sites": {"Ce": {"Vzz_1e21_V_per_m2": null}, "H": {"Vzz_1e21_V_per_m2": -0.31, "asymmetry": 0.03, "Vzz_axis": "along c", "isotope": "2H", "quadrupole_coupling_size_MHz": 0.021, "highest_NQR_line_MHz": 0.016}, "Po": {"Vzz_1e21_V_per_m2": 13.9, "asymmetry": 0.06}}}, "ground_state": {"method": "r²SCAN", "program": "dft", "energy_above_hull_meV_per_atom": 0, "magnetic_order": "antiferromagnetic", "kind_of_order_is_decided_in_this_method": false}, "notes_on_the_results": {"notes": ["In 10²¹ V/m², Vzz comes out as +5.22 (asymmetry 0.05) at Ce. That isn't given as a value, since the f shell may be partly filled, and this calculation can't be relied on for which of its orbitals are filled.", "The remaining notes are on the crystal's structure and ground state.", "Four compounds that might be among its lowest competing phases went uncalculated, so the energy above the hull may be too low.", "The magnetic order is undecided, since the states that were compared may fill their orbitals differently."]}, "run_times": {"this_property": ["r²SCAN single point with electric field gradients (12 atoms, 144 k-points, spin-polarised): 62 s on 16 vCPUs (Intel Xeon)."]}}